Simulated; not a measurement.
{"formula": "SrSb2S4", "space_group": "Cmcm", "property": "relaxed structure and formation energy", "method": {"name": "r²SCAN+rVV10", "program": "dft"}, "notes": ["A learned potential took the relaxation's first steps, and DFT finished it. No distortion of lower symmetry was looked for, except any that an order of spins or orbitals brings, so the crystal may be unstable against one.", "The values with spin–orbit coupling rest on a further run, with no atom moved. All the others leave it out.", "The hull is built from a list of measured and predicted phases of these elements, in the same method. Most of those were relaxed by a learned potential and then loosely by DFT, which in a few left the potential's cell as it was.", "A label such as S1 counts that element's sites, in the structure's order.", "The formation energy is relative to fcc Sr (ferromagnetic in r²SCAN+rVV10, unlike the real metal; the moments lower that metal by about 8 meV per Sr atom), rhombohedral Sb and orthorhombic S₈.", "With spin–orbit coupling a gap in r²SCAN+rVV10 is usually too narrow, so it needn't be nearer the real one than the gap without."], "caution": "Some of these results are doubtful; see the notes after them.", "structure": {"cell": {"a": 3.956, "b": 12.967, "c": 13.392}, "sites": [["Sr", "4c", 0, 0.1116, 0.25], ["Sb", "8f", 0, 0.3664, 0.0702], ["S", "4a", 0, 0, 0], ["S", "4c", 0, 0.4464, 0.25], ["S", "8f", 0, 0.2697, 0.6166]], "relaxed_in": "r²SCAN+rVV10", "before_relaxation": {"source": "a calculated one from the Alexandria database", "space_group": "Cmcm", "cell": {"a": 3.99, "b": 13.104, "c": 13.533}, "sites": [["Sr", "4c", 0, 0.1115, 0.25], ["Sb", "8f", 0, 0.3667, 0.0702], ["S", "4a", 0, 0, 0], ["S", "4c", 0, 0.448, 0.25], ["S", "8f", 0, 0.2694, 0.6156]]}}, "values": {"formation_energy_eV_per_atom": -0.892, "energy_above_hull_meV_per_atom": 74, "cohesive_energy_eV_per_atom": 3.73, "band_gap_eV": 0.46, "gap_is_direct": true, "least_direct_gap_eV": 0.46, "density_g_per_cm3": 4.44, "volume_Å3_per_atom": 24.54, "magnetic_order": "none", "formation_energy_with_spin_orbit_eV_per_atom": -0.883, "band_gap_with_spin_orbit_eV": 0.33, "least_direct_gap_with_spin_orbit_eV": 0.33, "dimensions_of_bonding": 3, "is_polar": false, "nearest_neighbours_Å": {"Sb–S": 2.62, "Sr–S": 2.92}, "neighbours": {"Sr": "8 S (2 at 2.92, 4 at 3.08 and 2 at 3.65 Å) [1 more S at 4.34 Å]", "Sb": "6 S at 2.62 to 2.80 Å [SbS₆ octahedron, angles 85 to 94°]", "S1": "4 Sb at 2.79 Å and 2 Sr at 3.65 Å", "S2": "2 Sb at 2.62 Å (133° apart) and 2 Sr at 2.92 Å", "S3": "3 Sb (2 at 2.72 and 1 at 2.80 Å) and 2 Sr at 3.08 Å"}, "shortest_distances_of_other_pairs_Å": {"Sb–Sb": 3.94, "Sr–Sr": 3.96}, "lowest_mixture_of_other_formulas": [{"formula": "Sr3Sb4S9", "space_group": "Pna2_1", "share_of_atoms": 0.762, "formation_energy_eV_per_atom": -1.166, "structure_is_from": "the Materials Project"}, {"formula": "Sb2S3", "space_group": "Pnma", "share_of_atoms": 0.238, "formation_energy_eV_per_atom": -0.319, "structure_is_from": "the Materials Project"}], "energy_above_that_mixture_meV_per_atom": 72}, "notes_on_the_results": {"notes": ["With a gap as narrow as this crystal's, r²SCAN+rVV10 can put the wrong valley lowest, as it does in Ge.", "Through its 8 S, Sr shares faces with 2 Sr, edges with 10 Sb, and corners with 2 Sr and 4 Sb. Through its 6 S, Sb shares edges with 5 Sr and 5 Sb, and corners with 2 Sr and 3 Sb (Sb–S–Sb 133 to 180°).", "The crystal lies 74 meV per atom above another structure of this formula, one built by analogy with a form of BaSb₂S₄, in space group P2_1/c. That structure has a formation energy of −0.966 eV per atom and 25.2 Å³ per atom, and is listed with 56 atoms in its primitive cell. On its own mesh of k-points, that structure's gap is 1.7 eV in r²SCAN+rVV10.", "No moments survive from a start with parallel spins.", "The band gap is direct, at the zone-boundary point k = (0, 1, 0). Here k is in the reciprocal axes of the conventional cell.", "Spin–orbit coupling changes the gap by at most a third, and on average narrows the direct gaps by under a third of the least one, so the bands are taken not to be inverted by it.", "In r²SCAN+rVV10, a gap as narrow as this crystal's is often half the real one, or less."], "on_the_method": {"known_error": "On compounds with a large volume per atom in our tests, it missed measured formation enthalpies by 0.06 eV per atom and volumes by 1.7% on average. Its competing phases and elements may have used any of our builds. Put on one zero, their energies agreed within 0.13 meV per atom in nine of ten, but about one magnetic run in fifty ended in another state."}}, "run_times": {"relaxation_and_ground_state": ["The learned potential PET-MAD, first guess at the structure, which DFT may not use (14 atoms): 12 s on 4 vCPUs (AMD EPYC).", "r²SCAN+rVV10 single point, 2 runs (14 atoms): 10 s (48 k-points) and 16 s (24 k-points, spin-polarised) on 4 vCPUs (AMD EPYC).", "r²SCAN+rVV10 single point (14 atoms, 180 k-points): 6 s on 16 vCPUs (AMD EPYC).", "r²SCAN+rVV10 relaxation (14 atoms, 80 k-points, 6 steps): 13 s on 16 vCPUs (AMD EPYC).", "r²SCAN+rVV10 single point with band energies (14 atoms, 80 k-points, bands at 84 k-points): 12 s on 16 vCPUs (AMD EPYC).", "r²SCAN+rVV10 single point with band energies (14 atoms, 80 k-points, bands at 4 k-points): 12 s on 4 vCPUs (AMD EPYC).", "r²SCAN+rVV10+SOC single point with band energies, 2 runs (14 atoms, 48 k-points): 14 s (with a search for the band edges over many further k-points) and 15 s (bands at 10 k-points) on 16 vCPUs (AMD EPYC).", "Together these used 19 vCPU-minutes."]}}